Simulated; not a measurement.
{"formula": "ScHfZr4Ge4", "space_group": "P4/m", "property": "magnetic moments under pressure", "method": {"name": "r²SCAN, from cells of slightly less and more volume with the shape and atoms relaxed, at 0 K", "program": "dft", "known_error": "In our tests of r²SCAN on three strongly magnetic metals, the net moment's fall with pressure was within 12% of the measured one in two of them, but three times too small in YFe₂, and in 29 crystals whose d ln m/d ln V was 1 or more, another meta-GGA found no magnetic order in half, and typically differed by a factor of two in the rest."}, "notes": ["The values leave out spin–orbit coupling."], "caution": "The crystal's structure or ground state is in some doubt; see the notes after the results.", "structure": {"cell": {"a": 7.174, "c": 3.773}, "sites": [["Sc", "1a", 0, 0, 0], ["Hf", "1c", 0.5, 0.5, 0], ["Zr", "4k", 0.1722, 0.3352, 0.5], ["Ge", "4j", 0.1303, 0.6317, 0]], "relaxed_in": "r²SCAN", "starting_structure": "a calculated one, made by putting other elements into a structure from the Materials Project or the Crystallography Open Database and relaxing it with the learned potential PET-OMat"}, "values": {"log_moment_slope_with_log_volume": -2.56, "hydrostatic_bulk_modulus_GPa": 126}, "ground_state": {"method": "r²SCAN", "program": "dft", "energy_above_hull_meV_per_atom": 18, "magnetic_order": "ferromagnetic"}, "notes_on_the_results": {"notes": ["With 2% less and more volume (steps of 0.02 in ln V), and the shape and atoms relaxed, in the same magnetic order, the pressure changes by +2.62 and −2.41 GPa, which is a bulk modulus of 126 GPa. Each 1% of volume changes a by 0.32% and c by 0.37%.", "The integral of the spin density's size, which is 0.10 μB per atom, changes by +4.85% when squeezed and by −5.37% when stretched, so d ln m/d ln V is −2.56. The net moment changes by +0.050 and −0.054 μB per formula unit.", "The remaining notes are on the crystal's structure and ground state.", "DFT often gives a metal weak moments that the real one lacks, so this one's may not be real."]}, "run_times": {"this_property": ["r²SCAN relaxation in a fixed cell, 7 runs (10 atoms, 450 k-points, spin-polarised): from 26 s (2 steps) to 68 s (3 steps) on 16 vCPUs, summing to 4.0 min."]}}